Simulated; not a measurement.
{"formula": "Fe2CrAl", "space_group": "Fm-3m", "property": "altermagnetism and spin splitting", "method": {"name": "r²SCAN", "program": "dft", "known_error": "Its classing of a given order agreed with a second analysis for all 137 antiferromagnets in our tests, so it is as sure as the calculated order and structure."}, "notes": ["The remaining notes are on the crystal's structure and ground state.", "r²SCAN puts the magnetic metals Cr, Fe and Co too low in energy beside many of their compounds, so one that has been made can seem unstable, most of all where that element is among its competing phases.", "r²SCAN can give a metal moments that are too large, or that the real one lacks, and can choose the wrong order."], "caution": "The crystal's structure or ground state is in some doubt; see the notes after the results.", "values": {"is_altermagnet": false, "largest_spin_moment_within_a_sphere_μB": 2.4}, "structure": {"cell": {"a": 5.778}, "sites": [["Fe", "8c", 0.25, 0.25, 0.25], ["Cr", "4a", 0, 0, 0], ["Al", "4b", 0.5, 0.5, 0.5]], "relaxed_in": "r²SCAN", "starting_structure": "a calculated one from the Materials Project"}, "ground_state": {"method": "r²SCAN", "program": "dft", "energy_above_hull_meV_per_atom": 176, "magnetic_order": "antiferromagnetic"}, "notes_on_the_results": {"notes": ["In the calculated order, spins are opposed in half of the Cr–Fe pairs at 2.50 Å and in 1/3 of the Fe–Fe pairs at 2.89 Å. The real crystal's pattern can be another.", "It isn't an altermagnet, since a translation takes one spin's atoms to the other's, which makes the two spins' bands the same at every k-point. None of the orders that were searched is one.", "The remaining notes are on the crystal's structure and ground state.", "In its magnetic order, a distortion strains the crystal by up to 0.6% and shifts atoms by up to 0.06 Å, which is averaged out in the structure that is given."]}}